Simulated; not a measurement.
{"formula": "Ca2La2Co", "space_group": "P4/mmm", "property": "magnetic ground state among collinear orders", "method": {"name": "r²SCAN", "program": "dft", "known_error": "On metals of V to Ni other than oxides and halides in our tests, it told rightly whether a magnet has a net moment or is an antiferromagnet in 82 of 96, made strong magnets' net moments 14% too large on average, and gave moments to 13 of 22 that have no magnetic order. Its competing phases and elements may have used any of our builds. Put on one zero, their energies agreed within 0.13 meV per atom in nine of ten, but about one magnetic run in fifty ended in another state."}, "notes": ["r²SCAN puts the magnetic metals Cr, Fe and Co too low in energy beside many of their compounds, so one that has been made can seem unstable, most of all where that element is among its competing phases."], "values": {"magnetic_order": "none", "kind_of_order_is_decided_in_this_method": true, "net_moment_μB_per_formula_unit": 0.0}, "structure": {"cell": {"a": 5.367, "c": 5.952}, "sites": [["Ca", "1a", 0, 0, 0], ["Ca", "1c", 0.5, 0.5, 0], ["La", "2e", 0, 0.5, 0.5], ["Co", "1b", 0, 0, 0.5]], "relaxed_in": "r²SCAN", "starting_structure": "a calculated one from the Alexandria database"}, "ground_state": {"method": "r²SCAN", "program": "dft", "energy_above_hull_meV_per_atom": 68}, "notes_on_the_results": {"notes": ["No lower state came from starting with parallel or opposed spins."]}}